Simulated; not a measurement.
{"formula": "EuF2", "space_group": "Fm-3m", "property": "the optical frequencies, with the atoms that move in each", "method": {"name": "lattice dynamics at Γ, starting from the crystal as relaxed in vdW-DF-cx", "program": "VASP 6.6.1", "run_in": "vdW-DF-cx", "as_run": ["VASP calculated the vibrations at Γ from displacements in vdW-DF-cx, for the relaxed crystal, in its magnetic order."], "in_general": "The harmonic frequencies at the zone centre of the primitive cell are calculated in the ground state's own method and magnetic order, for a metal or an insulator. They leave out the longitudinal shift, anharmonicity and the rest of the zone, so they can't show that a crystal is stable. Against 15 or more crystals' measurements, r²SCAN's and HSE06's highest frequency was typically 2 or 3% off, more if soft. Our DFT code gives the force constants, or VASP the forces on displaced atoms, from which our own scripts take them. The scripts impose the crystal's symmetry and the acoustic sum rule, and find the modes.", "caveats": ["The ground state's runs didn't search the filling of the open d or f shell, so a state of lower energy, perhaps with a gap, may have been missed."]}, "notes": ["VASP calculated the vibrations at Γ from displacements in vdW-DF-cx, for the relaxed crystal, in its magnetic order."], "values": {"lowest_optical_vibration_at_Γ_in_cm⁻¹": 174, "highest_vibration_at_Γ_without_the_longitudinal_shift_in_cm⁻¹": 281}, "structure": {"cell": {"a": 5.791}, "sites": [["Eu", "4a", 0, 0, 0], ["F", "8c", 0.25, 0.25, 0.25]], "relaxed_in": "vdW-DF-cx", "starting_structure": "a measured one from the Crystallography Open Database"}, "notes_on_the_results": {"notes": ["Optical vibrations at Γ in cm⁻¹, each with the element that has the largest share of its kinetic energy: 174 (×3, 80% F), 281 (×3, 100% F).", "Each element's frequency in cm⁻¹, if one of its atoms moved in every primitive cell, all in step, with the other atoms held, as a root mean square over sites and directions: Eu 78 and F 227. The root mean square of all the frequencies at Γ, with the three acoustic ones as zero, is 191 cm⁻¹."]}, "run_times": {"this_calculation": ["VASP, vdW-DF-cx forces in one displaced cell for Γ phonons, 2 runs (3 atoms, 16×16×16 k-mesh, spin-polarised): 4.0 to 6.8 min each on 16 vCPUs."]}}